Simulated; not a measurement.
{"formula": "MgPdSn2", "space_group": "Cmcm", "property": "Mössbauer parameters", "of": {"nucleus": "119Sn"}, "method": {"name": "r²SCAN", "program": "dft", "known_error": "In our tests its isomer shifts missed 27 measured ones by 0.12 mm/s on average, and its splittings were typically a quarter off, and too large for tin(II)."}, "notes": ["The parameters are for atoms at rest. Velocities are for the γ ray of 23.87 keV. The splitting has the sign of eQVzz, for the excited level's tabulated quadrupole moment Q of −132 mb (Stone, IAEA, INDC(NDS)-0833, 2021).", "The isomer shift is against CaSnO₃ or SnO₂, from the density at the nucleus by a straight line that is fitted to the measured shifts of 27 sites. How well it ranks similar crystals hasn't been tested.", "Spin–orbit coupling is left out, which can move the gradients at and beside Sn. In our tests it moved some heavy elements' by next to nothing, and Bi's in Bi₂Se₃ by over half.", "The remaining notes are on the crystal's structure and ground state.", "r²SCAN puts grey tin, the reference for Sn, about 0.1 eV per atom too far below white tin, the metal (against the real difference in Mehl et al., arXiv:2010.07168). So a metal's formation energy can be about 0.1 eV too high for each Sn atom, as our fit to measured intermetallics also finds, with a wide scatter. That changes its energy above the hull only where elemental Sn is a competing phase."], "values": {"sites": {"Sn": {"isomer_shift_mm_per_s": 2.18, "quadrupole_splitting_mm_per_s": -0.57, "Vzz_1e21_V_per_m2": 6.88, "asymmetry": 0.08, "Vzz_axis": "along b"}}}, "structure": {"cell": {"a": 4.152, "b": 9.991, "c": 8.324}, "sites": [["Mg", "4c", 0, 0.0664, 0.25], ["Pd", "4c", 0, 0.7796, 0.25], ["Sn", "8f", 0, 0.3579, 0.0473]], "relaxed_in": "r²SCAN", "starting_structure": "a guess, made by putting other elements into another crystal's structure, and relaxing or resizing it with learned potentials"}, "ground_state": {"method": "r²SCAN", "program": "dft", "energy_above_hull_meV_per_atom": 92, "magnetic_order": "none"}, "notes_on_the_results": {"notes": ["By Löwdin's projections, Sn's valence shell holds 1.54 s and 2.94 p electrons, of which the p orbital along the axis of Vzz holds 0.88 electrons, and the two across it 1.03 each on average. These counts move charge from anions to cations, so they compare only between sites with like neighbours, and to about 0.03 electron. In our tests an imbalance of under 0.2 electron followed the gradient poorly. In a few test crystals an s electron was worth about +3.6 mm/s of shift, and a p electron −0.4."]}, "run_times": {"this_property": ["r²SCAN single point with electric field gradients, 2 runs (8 atoms): 16 s (1,080 k-points) and 39 s (2,520 k-points) on 16 vCPUs (Intel Xeon).", "r²SCAN single point (8 atoms, 576 k-points): 47 s on 4 vCPUs (Intel Xeon).", "Together these used 18 vCPU-minutes."]}}